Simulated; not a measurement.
{"formula": "Sr3CaAg", "space_group": "Cm", "property": "orbital make-up of the electronic states", "method": {"name": "r²SCAN, with Löwdin's projections of the states", "program": "our DFT code", "known_error": "In our tests on 61 crystals, our DFT code and VASP agreed within 0.05 eV on a centre and 1 point on a share nine times in ten, but another choice of orbitals often changes a share by 10 to 60% of itself, and typically moves a centre by 0.1 eV, or by 0.3 for an early metal's d and 0.7 for a metal's p."}, "notes": ["Our DFT code projects the states on free atoms' orbitals, made orthogonal by Löwdin's method, and our own script averages over energy, so counts and shares are approximate.", "A shell's centre is the mean energy of the middle 80% of its filled states, over all its element's atoms, and its marks are the means around their 10% and 90% points. Its count includes its share of the bonds, so a formally empty shell has one too.", "Energies are from the Fermi level, and states are counted down to −12 eV. A shell may have gaps between its marks, so its centre is a mean and needn't be a level. Weight in a distant band can pull a mark far out, and the centre too.", "Densities of states are of both spins, and are converged to about 5%, except beside narrow peaks and in dips. Those at the Fermi level are averaged over about 0.1 eV, so beside a steep edge they take in its tail.", "The rest of the states lies in shells that aren't named, such as most elements' outer s, or in no orbital, as between the atoms. Most metals' empty p shells aren't projected on, so their neighbours' counts and shares take in part of that weight.", "The empty d shells of Sr and Ca are projected on for the shares, and not for the counts.", "The d shells of Sr and Ca are wide enough to take in part of the neighbours' states, so their weight at the Fermi level can be too high.", "The remaining notes are on the crystal's structure and ground state.", "r²SCAN can give a metal moments that are too large, or that the real one lacks, and can choose the wrong order."], "caution": "The crystal's structure or ground state is in some doubt; see the notes after the results.", "values": {"filled_shells": {"Ag 4d": {"electrons_per_atom": 9.9, "centre_eV": -4.99, "lower_mark_eV": -5.1, "upper_mark_eV": -4.9}}, "states_at_the_fermi_level_per_eV_per_atom": 0.91, "mean_states_per_eV_per_atom_in_ranges_from_the_fermi_level": {"−1.5 to 0 eV": 0.66, "−0.3 to 0 eV": 0.76, "0 to 0.3 eV": 1.02, "0 to 1.5 eV": 1.21}, "shares_at_the_fermi_level_percent": {"Sr 4d": 58, "Ca 3d": 13, "the rest": 29}, "states_at_the_fermi_level_per_eV_per_atom_of_its_element": {"Sr 4d": 0.88, "Ca 3d": 0.58, "Ag 4d": 0.022}}, "structure": {"cell": {"a": 13.991, "b": 4.302, "c": 16.069, "beta": 115.4}, "sites": [["Sr", "2a", 0, 0, 0], ["Sr", "2a", -0.0008, 0, 0.3848], ["Sr", "2a", 0.2127, 0, 0.8522], ["Sr", "2a", 0.3294, 0, 0.1307], ["Sr", "2a", 0.6657, 0, 0.2581], ["Sr", "2a", 0.6744, 0, 0.6213], ["Ca", "2a", 0.3414, 0, 0.5033], ["Ca", "2a", 0.4561, 0, 0.7655], ["Ag", "2a", -0.0033, 0, 0.6375], ["Ag", "2a", 0.6626, 0, 0.9795]], "relaxed_in": "r²SCAN", "starting_structure": "a calculated one from the Alexandria database"}, "ground_state": {"method": "r²SCAN", "program": "our DFT code", "energy_above_hull_meV_per_atom": 14, "magnetic_order": "ferromagnetic", "kind_of_order_is_decided_in_this_method": false}, "notes_on_the_results": {"notes": ["Within 1.5 eV of the Fermi level the density of states, per eV and atom and averaged over about 0.1 eV, is highest (1.56) at the upper end of that range. Within 1.5 eV of the Fermi level it is lowest (0.53) at −0.95 eV.", "The remaining notes are on the crystal's structure and ground state.", "The magnetic order is undecided, since no order with opposed spins was tried."]}, "run_times": {"this_property": ["Our DFT code, r²SCAN single point with density of states, 2 runs (10 atoms, 9×9×9 k-mesh, 16×16×16 k-mesh for the density of states, spin-polarised): 30 to 34 min each on 16 vCPUs (AMD EPYC).", "Our DFT code, r²SCAN single point with density of states, 2 runs (10 atoms, 9×9×9 k-mesh, 16×16×16 k-mesh for the density of states, spin-polarised): 45 to 46 min each on 32 vCPUs (Intel Xeon).", "Together these used 66 vCPU-hours.", "Of these, the runs added for the analysis of the shells (methods run: r²SCAN) used 32 vCPU-hours.", "Of these, the runs added for the analysis of the Fermi level (methods run: r²SCAN) used 33 vCPU-hours.", "A calculation may also rest on runs that weren't added for it."]}}